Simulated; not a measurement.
{"formula": "CrF4", "space_group": "C2/c", "property": "magnetic ordering temperature, exchange couplings and magnons", "method": {"name": "r²SCAN+U+rVV10 (U = 1 eV on Cr) fit to collinear orders' energies, with a classical Monte Carlo", "program": "The DFT code and UppASD 6.0.2", "known_error": "On oxides and fluorides with a U it was mostly too low, and came within a quarter of the measured ordering temperature for 7 of 9 in our first test but only 1 of 11 in a second, where it gave 0.1 to 2 times the measured one, and it was far too high for a ferromagnetic iodide."}, "notes": ["These values belong to the calculated collinear order, which may well not be the real one, and another order would have others.", "The couplings are from the energies of collinear orders, with the relaxed crystal held. 24 runs were made, in cells of up to 80 atoms. The k-meshes have 12 to 24 points.", "The model leaves out anisotropy, which can hold a collinear order against a small gain.", "The Curie–Weiss temperature is much rougher than an ordering temperature, and can have the wrong sign where couplings compete.", "A coupling's neighbours are the number of such pairs that an atom of its first site has, on average.", "With the same couplings, quantum spins S would have mean-field and Curie–Weiss temperatures (S + 1)/S times as large as these classical ones.", "With a U the couplings and magnons may still be too strong. Classical spins order too low, which can hide that in the temperature.", "An element's sites are numbered as they come in the structure.", "The remaining notes are on the crystal's structure and ground state.", "In our tests on five chlorides and bromides, the gap in r²SCAN with a U was up to 1.5 eV too narrow. We have tested no fluoride, whose gap may be several eV too narrow.", "r²SCAN+U+rVV10 can choose the wrong magnetic order, or give one to a crystal that really has none."], "caution": "Some of these results are doubtful; see the notes after them.", "structure": {"cell": {"a": 14.182, "b": 9.485, "c": 7.118, "beta": 102.51}, "sites": [["Cr", "8f", 0.0028, 0.2398, 0.4971], ["Cr", "8f", 0.1913, 0.4978, 0.6156], ["F", "4e", 0, 0.3174, 0.25], ["F", "4e", 0, 0.8222, 0.25], ["F", "8f", 0.0664, 0.1008, 0.103], ["F", "8f", 0.0669, 0.4106, 0.6058], ["F", "8f", 0.109, 0.3503, -0.0011], ["F", "8f", 0.1143, 0.1683, 0.5101], ["F", "8f", 0.1855, 0.4298, 0.3617], ["F", "8f", 0.2098, 0.0976, 0.8906], ["F", "8f", 0.2443, 0.346, 0.7133]], "relaxed_in": "r²SCAN+U+rVV10 (U = 1 eV on Cr)", "starting_structure": "a measured one from the Crystallography Open Database"}, "values": {"neel_temperature_K": null, "mean_field_temperature_K": null, "curie_weiss_temperature_K": -5.9, "model_keeps_the_order": false, "magnon_bandwidth_meV": null, "mean_spins_with_what_they_induce_μB": {"Cr1": 2.0, "Cr2": 2.0}, "chief_couplings": [{"pair": "Cr1–Cr1", "distance_Å": 3.5, "neighbours": 1, "spins": "opposed", "J_meV": 0.97}, {"pair": "Cr1–Cr1", "distance_Å": 3.62, "neighbours": 1, "spins": "opposed", "J_meV": -5.09}, {"pair": "Cr1–Cr1", "distance_Å": 4.55, "neighbours": 1, "spins": "parallel", "J_meV": 0.67}, {"pair": "Cr2–Cr2", "distance_Å": 3.56, "neighbours": 2, "spins": "opposed", "J_meV": -1.34}, {"pair": "Cr2–Cr2", "distance_Å": 5.25, "neighbours": 2, "spins": "opposed", "J_meV": 0.14}, {"pair": "Cr1–Cr2", "distance_Å": 3.59, "neighbours": 1, "spins": "parallel", "J_meV": 0.5}, {"pair": "Cr1–Cr2", "distance_Å": 3.67, "neighbours": 1, "spins": "parallel", "J_meV": 0.36}, {"pair": "Cr1–Cr2", "distance_Å": 4.94, "neighbours": 1, "spins": "opposed", "J_meV": 0.05}, {"pair": "Cr1–Cr2", "distance_Å": 5.1, "neighbours": 1, "spins": "parallel", "J_meV": 0.12}, {"pair": "Cr1–Cr2", "distance_Å": 5.15, "neighbours": 1, "spins": "opposed", "J_meV": 0.15}, {"pair": "Cr1–Cr2", "distance_Å": 5.17, "neighbours": 1, "spins": "opposed", "J_meV": 0.07}, {"pair": "Cr1–Cr2", "distance_Å": 5.21, "neighbours": 1, "spins": "parallel", "J_meV": 0.19}, {"pair": "Cr1–Cr2", "distance_Å": 5.26, "neighbours": 1, "spins": "opposed", "J_meV": -0.04}]}, "measured": ["Measured on CrF4 (amorphous): Curie-Weiss temperature -70 K."], "ground_state": {"method": "r²SCAN+U+rVV10", "program": "dft", "energy_above_hull_meV_per_atom": 0, "magnetic_order": "antiferromagnetic"}, "notes_on_the_results": {"notes": ["They are fitted to E = −Σ J e·e over pairs of unit vectors, so a positive J favours parallel spins. There are 16 couplings, out to 5.3 Å, which take in those of longer bonds. Of the couplings, 3 are too small to tell from none, and taken as none. The fit misses the energies by 0.04 meV per spin, where those energies span 4.5 meV per spin.", "All of one atom's couplings add up to: Cr1 +5.73, Cr2 +3.35 meV. In such a sum each counts as positive where it favours this order. In the model, parallel spins lie 3.0 meV per spin above this order, with the structure held.", "Cooled in UppASD, the model ends in a spiral or canted state, 0.16 meV per spin below this order. That gain is 6.6% of the cooled state's energy. In that state the Cr1–Cr1 pairs at 3.50 Å that are opposed in this order have a mean cosine of +0.48, and the Cr1–Cr2 pairs at 5.21 Å that are parallel in this order have a mean cosine of −0.40.", "In a classical Monte Carlo (UppASD) the cooled state orders at 5.0 K, against 24 K in mean field. Since that state isn't the collinear order that was calculated, neither of its temperatures is given as a value.", "The remaining notes are on the crystal's structure and ground state.", "Its volume ends 6% smaller than in the measured structure from which it began. The calculation leaves out thermal and zero-point expansion."]}, "run_times": {"this_property": ["r²SCAN+U+rVV10 single point, 24 runs (spin-polarised): from 14 s (40 atoms, 24 k-points) to 49 s (80 atoms, 12 k-points) on 16 vCPUs (AMD EPYC), summing to 11 min.", "UppASD, classical Heisenberg Monte Carlo temperature scan with the model's ground state (8 spins and 46 couplings per cell, supercells of some thousands of spins): 43 s on 16 vCPUs (AMD EPYC).", "Together these used 3.2 vCPU-hours."]}}